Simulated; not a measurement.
{"formula": "BaZnOSe", "space_group": "Cmcm", "property": "lattice thermal conductivity", "of": {"temperature_K": 600}, "method": {"name": "the phonons' Boltzmann equation with three-phonon, four-phonon and isotope scattering, and wave-like tunnelling between branches, on forces from r²SCAN", "program": "The DFT code, phono3py 4.13 and FourPhonon 1.3, with our own scripts for the force constants", "known_error": "In our tests near 300 K, some in PBEsol, crystals that were too anharmonic for this method or had imaginary modes came out at 0.3 to 4 times the measured value."}, "notes": ["The crystal is taken as perfectly ordered, and any mixing of its elements on one kind of site, as in a solid solution, would usually lower the conductivity, and greatly if their masses differ widely.", "Wavevectors q are in the reciprocal axes of the conventional cell. After ≡ comes the shortest equivalent one.", "The remaining notes are on the crystal's structure and ground state.", "The gap of an oxide of Zn, Cd, In or tetravalent Sn in r²SCAN is often half the real one."], "caution": "Some of these results are doubtful; see the notes after them.", "values": {"conductivity_W_per_m_K": null}, "structure": {"cell": {"a": 4.082, "b": 13.255, "c": 6.187}, "sites": [["Ba", "4c", 0, 0.3977, 0.25], ["Zn", "4c", 0, 0.0932, 0.25], ["O", "4a", 0, 0, 0], ["Se", "4c", 0, 0.6934, 0.25]], "relaxed_in": "r²SCAN", "starting_structure": "a calculated one from the Open Quantum Materials Database"}, "ground_state": {"method": "r²SCAN", "program": "dft", "energy_above_hull_meV_per_atom": 25, "magnetic_order": "none"}, "notes_on_the_results": {"notes": ["The conductivity isn't settled, since in displacements as large as thermal motion's at 600 K the cubic forces are 30.5% of the harmonic ones, and we trust force constants of the lattice at rest only up to 30%. The fitted force constants give no imaginary phonon.", "Its phonons' widths are on average 11.9% of their frequencies, where we trust this perturbation theory only up to 8%. Without four-phonon scattering, whose calculated rates are unsure once they are so high, the mean width would be 6.4%. The solution itself came to 1.10 W/(m K), as a mean over directions. That and the figures below may be far off, and count as no values. In our tests, crystals that were too anharmonic mostly came out at 0.4 to 0.9 times their measured conductivities, but CuI at 4 times. The force constants were fitted to the forces in 140 randomly displaced supercells, with Born charges found by perturbation theory with r²SCAN.", "By direction, the solution came to 1.07 W/(m K) along a, 0.78 along b and 1.46 along c.", "The heat capacity is 1.94 MJ/(m³ K). In displacements as large as classical thermal motion's, the cubic forces are 30% of the harmonic ones. The strongest bonds set that figure, which says little of a loosely held atom. Over all the modes, most of which carry little heat, the phonons' widths are on average 11.9% of their frequencies, and would be 6.4% without four-phonon scattering. Four-phonon collisions make 29% of the scattering of those that carry the heat.", "Half of the heat is carried by phonons below 49 cm⁻¹, and nine tenths below 198, in a spectrum that reaches 623 and whose widest gap runs from 328 to 481. Half is carried by free paths of over 4.9 nm, in modes that hold 1.7% of the heat capacity. Half is carried by phonons that are faster than 2.1 km/s, and half by those that live longer than 2.5 ps. These medians follow whichever modes still carry the heat, so more scattering can raise them.", "By frequency, in steps of 50 cm⁻¹ from zero, the shares of the heat are 51, 27, 8, 4, 3 and 2%, with 4% above 300. By branch, counted from the lowest at each wavevector, the first 6 carry 24, 24, 19, 3, 3 and 1%, and the other 18 together 26%.", "These are the 8 modes with the largest shares of the heat on this mesh of 1,350 wavevectors, each with its number of equivalent wavevectors, its frequency, speed and lifetime, and their joint share: branch 1 at q = (0, 1/5, 0), ×2, 11 cm⁻¹, 2.1 km/s, 80 ps, 2.6%; branch 3 at q = (0, 1/5, 0), ×2, 19 cm⁻¹, 3.7 km/s, 25 ps, 2.5%; branch 2 at q = (0, 0, 1/9), ×2, 13 cm⁻¹, 2.2 km/s, 52 ps, 2.4%; branch 2 at q = (1/15, 1/5, 0), ×4, 15 cm⁻¹, 2.1 km/s, 39 ps, 2.3%; branch 3 at q = (1/15, 0, 0), ×2, 24 cm⁻¹, 4.4 km/s, 11 ps, 1.8%; branch 3 at q = (1/15, 1/5, 1/9), ×8, 39 cm⁻¹, 3.8 km/s, 4.0 ps, 1.5%; branch 1 at q = (1/15, 1/5, 1/9), ×8, 20 cm⁻¹, 2.1 km/s, 13 ps, 1.4%; branch 3 at q = (0, 1/5, 1/9), ×4, 32 cm⁻¹, 4.1 km/s, 5.8 ps, 1.4%. The modes nearest Γ also stand for the longer waves that the mesh misses, so their shares, and those of the lowest frequencies, depend on the mesh. The four-phonon rates are sampled at random, so the lifetime and share of a mode that is scattered mostly that way can be far off.", "It would be 41% higher without four-phonon scattering, the same with one isotope of each element, and the same by relaxation times, which treat every collision as resisting the flow. Tunnelling between modes gives 25% of it, or 0.28 W/(m K), which is left out of the shares of the heat above. Our own correction for the longest sound waves, which phono3py's mesh samples poorly, gives 8% of the conductivity. In grains of 100 nm, whose walls scatter every phonon, it is 0.99 W/(m K), or 90% as much. That includes 0.28 W/(m K) of tunnelling, which was calculated again with the walls' scattering added to the modes' widths. Of the heat in those grains, tunnelling aside, half is carried below 55 cm⁻¹ and nine tenths below 216, and the lowest three branches carry 62%. With tunnelling, the conductivity within such a grain is 0.96 W/(m K) along a, 0.65 along b and 1.35 along c. Tunnelling isn't calculated again for the mean values without four-phonon scattering and with one isotope of each element, but is held at 0.28 W/(m K).", "By the fitted force constants, the lowest optical mode at Γ is 56 cm⁻¹, with 55% of its kinetic energy on O, 25% on Zn and 12% on Se; and the lowest mode of the waves that double the cell, at the zone-boundary point q = (1, 0, 0) ≡ (0, 1, 0), is 34 cm⁻¹, moving the atoms mostly along c, with 44% of its kinetic energy on Zn, 36% on O and 18% on Ba. Under 40 cm⁻¹ the fit can be off by tens of cm⁻¹, and can hide a weak instability. A mode can be low because its atoms are heavy, so these shares needn't show which atom is held most loosely.", "At 600 K its phonons are strongly damped. Heat then also shifts their frequencies, which is left out, and can change the value by a third or more.", "A separate calculation of its harmonic spectrum, by frozen waves, found no imaginary mode at its own wavevectors."]}, "run_times": {"this_property": ["Drawing of randomly displaced supercells: 2 s on 4 vCPUs (AMD EPYC).", "r²SCAN single point, 142 runs: from 9 s (24 atoms, 4 k-points) to 34 s (40 atoms, 2×2×2 k-mesh) on 4 vCPUs (AMD EPYC), summing to 44 min.", "r²SCAN single point, 2 runs (40 atoms, 10 k-points): 8 to 13 s each on 16 vCPUs (AMD EPYC).", "r²SCAN DFPT permittivity and Born charges with their ground state (8 atoms, 120 k-points, further k-points of its own for the field's response): 16 s on 16 vCPUs (AMD EPYC).", "phono3py and FourPhonon, phonon Boltzmann transport with three-phonon scattering and randomly sampled four-phonon processes, after a fit of force constants to given forces (8 atoms, 1,350 three-phonon q-points): 3.9 min on 16 vCPUs (AMD EPYC).", "Together these used 4.1 vCPU-hours."]}}